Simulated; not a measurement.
{"formula": "CdGa4Sb4S", "space_group": "R3m", "property": "surface energy and band edges", "of": {"face": "(0 0 0 1)", "terminations": ["Ga, with Sb at 0.88 Å, Ga at 3.53 Å, Sb at 4.42 Å and Cd at 7.19 Å beneath it as cut", "Sb, with Ga at 0.89 Å, Sb at 3.54 Å, Ga at 4.41 Å and S at 6.72 Å beneath it as cut"]}, "method": {"name": "r²SCAN+rVV10 on a slab", "program": "dft"}, "notes": ["The cut breaks 6.3 Ga–Sb (2.65 Å) bonds per nm², for the two new faces together.", "The slab's two sides differ, so its energy and stress are their means, and any pair of numbers is in the order of the terminations.", "The slab is bare and stoichiometric. A learned potential (PET-OMat) chose its cut.", "The values leave out spin–orbit coupling.", "The remaining notes are on the crystal's structure and ground state.", "The ground state's two gaps alone don't show whether spin–orbit coupling has inverted the bands.", "With spin–orbit coupling a gap in r²SCAN+rVV10 is usually too narrow, unless the bands are inverted, so it needn't be nearer the real one than the gap without."], "caution": "Some of these results are doubtful; see the notes after them.", "values": {"mean_surface_energy_J_per_m2": null, "ionisation_energy_eV": null, "electron_affinity_eV": null}, "structure": {"cell": {"a": 4.289, "c": 52.38}, "sites": [["Cd", "3a", 0, 0, 0], ["Ga", "3a", 0, 0, 0.1961], ["Ga", "3a", 0, 0, 0.3946], ["Ga", "3a", 0, 0, 0.5969], ["Ga", "3a", 0, 0, 0.7952], ["Sb", "3a", 0, 0, 0.1455], ["Sb", "3a", 0, 0, 0.5463], ["Sb", "3a", 0, 0, 0.7446], ["Sb", "3a", 0, 0, 0.9471], ["S", "3a", 0, 0, 0.3504]], "relaxed_in": "r²SCAN+rVV10", "starting_structure": "a calculated one, made by putting other elements into a structure from the Materials Project or the Crystallography Open Database and relaxing it with the learned potential PET-OMat", "slab": {"atoms": 20, "thickness_A": 34.9, "surface_cell": {"a": 4.29, "b": 4.29, "gamma": 120.0}}}, "ground_state": {"method": "r²SCAN+rVV10", "program": "dft", "energy_above_hull_meV_per_atom": 8, "magnetic_order": "none"}, "notes_on_the_results": {"notes": ["As cut, the slab seems to have an electric field inside, from a polar cut or from charge that passes between its sides, and it wasn't relaxed. Another termination of this face needn't have one. Such a field tilts a slab's levels, and makes its energy depend on its thickness. So its figures are unreliable, and none is given as a value.", "The remaining notes are on the crystal's structure and ground state.", "In r²SCAN+rVV10, a gap as narrow as this crystal's is often half the real one, or less."], "on_the_method": {"known_error": "None applies, since it gives no value."}}, "run_times": {"this_property": ["The learned potential PET-OMat, first guess at the structure, which DFT may not use (10 atoms): 7 s on 4 vCPUs (Intel Xeon).", "The learned potential PET-OMat, screening and relaxations of candidate slabs, 5 runs (at most 128 atoms): from 20 s (1 face) to 6.9 min (14 faces) on 16 vCPUs (AMD EPYC), summing to 12 min.", "r²SCAN+rVV10 relaxation in a fixed cell, 6 runs (cell with vacuum): from 77 s (50 atoms, 6 k-points, 4 steps) to 8.1 min (100 atoms, 9 k-points, 4 steps) on 16 vCPUs (AMD EPYC), summing to 21 min.", "r²SCAN+rVV10 relaxation in a fixed cell (160 atoms, 9 k-points, cell with vacuum, 6 steps): 12 min on 32 vCPUs (AMD EPYC).", "r²SCAN+rVV10 single point, 32 runs: from 10 s (10 atoms, 112 k-points) to 20 min (100 atoms, 28 k-points, cell with vacuum) on 16 vCPUs, summing to 1.9 h.", "r²SCAN+rVV10 single point, 3 runs (10 atoms): from 57 s (98 k-points) to 1.9 min (140 k-points) on 4 vCPUs (Intel Xeon), summing to 4.0 min.", "r²SCAN+rVV10 single point, 2 runs (160 atoms, 13 k-points, cell with vacuum): 8.6 to 11 min each on 32 vCPUs (AMD EPYC).", "r²SCAN+rVV10 single point with band energies, 2 runs (80 atoms, cell with vacuum): 4.1 min (7 k-points, bands at 15 k-points) and 4.8 min (8 k-points, bands at 17 k-points) on 16 vCPUs (AMD EPYC).", "r²SCAN+rVV10 single point with band energies, 2 runs (10 atoms, bands at 1 k-point): 23 s (64 k-points) and 28 s (100 k-points) on 4 vCPUs (Intel Xeon).", "r²SCAN+rVV10 single point with band energies (160 atoms, 13 k-points, bands at 15 k-points, cell with vacuum): 19 min on 32 vCPUs (AMD EPYC).", "HSE06 single point with band energies (10 atoms, 64 k-points, bands at 2 k-points): 46 s on 16 vCPUs (AMD EPYC).", "HSE06 single point (50 atoms, 3 k-points, cell with vacuum): 26 min on 16 vCPUs (AMD EPYC).", "HSE06 single point (50 atoms, 4 k-points, cell with vacuum): 35 min on 32 vCPUs (AMD EPYC).", "Together these used 94 vCPU-hours.", "These runs were for 10 cuts of its faces together."]}}